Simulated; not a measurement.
{"formula": "LaRhAgGa2", "space_group": "P4/nmm", "property": "Bader charges", "method": {"name": "r²SCAN, with Bader's analysis of the density", "program": "our DFT code", "known_error": "In our tests on over 100 crystals, our DFT code's and VASP's mean charges of an element differed by 0.01 e in the median, and by about 0.3 e at most, in perchlorates, where our DFT code's match a calculation with all the electrons."}, "notes": ["Sites are numbered by element in the order of the structure's list, and are given only where an element's atoms differ by 0.05 e or more.", "A Bader charge is not an oxidation state: in a salt it's usually smaller, and in an alloy it also counts how the atoms share the space.", "Our own script averages the atoms' charges, and gives any maximum of the density on a bond between two like atoms of a non-metal or metalloid to those atoms.", "Electrons between the atoms, as in an electride, count as an atom's unless the density has a maximum there."], "structure": {"origin_choice": 2, "cell": {"a": 4.362, "c": 10.525}, "sites": [["La", "2c", 0.25, 0.25, 0.234], ["Rh", "2a", 0.75, 0.25, 0], ["Ag", "2c", 0.25, 0.25, 0.6405], ["Ga", "2b", 0.75, 0.25, 0.5], ["Ga", "2c", 0.25, 0.25, 0.8887]], "relaxed_in": "r²SCAN", "starting_structure": "a calculated one from the Open Quantum Materials Database"}, "values": {"mean_charges_e": {"La": 1.61, "Rh": -0.86, "Ag": -0.83, "Ga": 0.04}, "charges_of_unlike_sites_e": {"Ga1": -0.03, "Ga2": 0.11}, "mean_basin_volumes_Å3": {"La": 22.4, "Rh": 20.4, "Ag": 23.0, "Ga": 17.2}}, "ground_state": {"method": "r²SCAN", "program": "our DFT code", "energy_above_hull_meV_per_atom": 49, "magnetic_order": "none"}, "run_times": {"this_property": ["Our DFT code, r²SCAN single point with Bader charges (10 atoms, 432 k-points): 48 s on 4 vCPUs (Intel Xeon)."]}}